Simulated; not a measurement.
{"formula": "ScPd5Ag2", "space_group": "I4/mmm", "property": "Bader charges", "method": {"name": "r²SCAN, with Bader's analysis of the density", "program": "our DFT code", "known_error": "In our tests on over 100 crystals, our DFT code's and VASP's mean charges of an element differed by 0.01 e in the median, and by about 0.3 e at most, in perchlorates, where our DFT code's match a calculation with all the electrons."}, "notes": ["Sites are numbered by element in the order of the structure's list, and are given only where an element's atoms differ by 0.05 e or more.", "A Bader charge is not an oxidation state: in a salt it's usually smaller, and in an alloy it also counts how the atoms share the space.", "Our own script averages the atoms' charges, and gives any maximum of the density on a bond between two like atoms of a non-metal or metalloid to those atoms.", "Electrons between the atoms, as in an electride, count as an atom's unless the density has a maximum there."], "values": {"mean_charges_e": {"Sc": 1.67, "Pd": -0.38, "Ag": 0.11}, "charges_of_unlike_sites_e": {"Pd1": -0.46, "Pd2": -0.36}, "mean_basin_volumes_Å3": {"Sc": 9.8, "Pd": 17.1, "Ag": 15.8}}, "structure": {"cell": {"a": 4.027, "c": 15.673}, "sites": [["Sc", "2a", 0, 0, 0], ["Pd", "2b", 0, 0, 0.5], ["Pd", "8g", 0, 0.5, 0.1224], ["Ag", "4e", 0, 0, 0.2505]], "relaxed_in": "r²SCAN", "starting_structure": "a calculated one from the Alexandria database"}, "ground_state": {"method": "r²SCAN", "program": "our DFT code", "energy_above_hull_meV_per_atom": 0, "magnetic_order": "none"}, "run_times": {"this_property": ["Our DFT code, r²SCAN single point with Bader charges (8 atoms, 800 k-points): 25 s on 4 vCPUs (AMD EPYC)."]}}